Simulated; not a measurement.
{"formula": "RhPtSn4", "space_group": "P4/mmm", "property": "optical response and colour of a metal", "method": {"name": "r²SCAN", "program": "dft", "known_error": "In our tests on 21 metals, its reflectance near 633 nm missed the measured one by 4 percentage points in the median, but by 19 to 28 in copper, TiN and AuAl₂, and in an earlier test by 38 in VN."}, "notes": ["The spectrum is that of independent particles, without local fields or spin–orbit coupling. The free electrons' damping isn't calculated, but taken as 0.1 eV. The transitions between bands are smeared by 0.1 eV, and their lifetimes, which would smooth peaks and dips, are left out.", "A reflectance is a flat surface's at normal incidence, and the colour is that of its mirror reflection in daylight. They and ε are means over polarisations. The film is free-standing and has that mean ε, and the sunlight is AM1.5G. The sphere is far smaller than the wavelength, and a value for a range is a mean over photon energy. The dip is the lowest clear local minimum from 390 to 750 nm, and its place is only rough.", "The lowest plasmon is taken as the first energy at which ε₁ rises through zero with an ε₂ under 2, or under 5 if that zero is sharp. The strongest peak of energy loss can lie far higher. Over 8 eV ε₁ often grazes zero, so the plasmon can be many eV wide, and another zero could have counted. Its energy hasn't been tested against measurement."], "structure": {"cell": {"a": 4.521, "c": 6.421}, "sites": [["Rh", "1a", 0, 0, 0], ["Pt", "1d", 0.5, 0.5, 0.5], ["Sn", "4i", 0, 0.5, 0.2451]], "relaxed_in": "r²SCAN", "starting_structure": "a calculated one from the Alexandria database"}, "values": {"unscreened_plasma_energy_of_free_electrons_eV": 5.55, "least_unscreened_plasma_energy_over_polarisations_eV": 5.46, "polarisation_of_plasmon_and_onset": "none, as they are those of the mean ε", "lowest_plasmon_eV": 15.75, "interband_onset_eV": null, "reflectance_percent": {"450 nm": 56, "550 nm": 55, "633 nm": 51, "650 nm": 51}, "permittivity_at_633_nm": {"ε1": 3.1, "ε2": 19}, "dip_in_reflectance": {"wavelength_nm": 650, "reflectance_percent": 51}, "interband_ε2": {"0.5 eV": 31, "0.75 eV": 24, "1 eV": 22, "1.25 eV": 21, "1.5 eV": 20, "2 eV": 19, "3 eV": 13, "5 eV": 9.6}, "colour_CIELAB": {"L*": 78, "a*": -3, "b*": -2, "C*": 4}, "sunlight_absorbed_by_an_opaque_piece_percent": 41, "daylight_through_a_10_nm_film_percent": 20, "width_of_hyperbolic_range_eV": 0.0, "absorption_of_a_small_sphere_in_water_um2_per_um3": {"400 to 700 nm": 14, "700 to 1350 nm": 6.5}, "mean_interband_ε2_from_800_to_2500_nm": 23}, "ground_state": {"method": "r²SCAN", "program": "dft", "energy_above_hull_meV_per_atom": 0, "magnetic_order": "none"}, "notes_on_the_results": {"notes": ["The free electrons' plasma energy is 5.55 eV (5.6 across c and 5.5 along c). The mean ε₁ first rises through zero at 1.66 eV, but with an ε₂ of 19 that is too damped to count as a plasmon. The lowest zero that is sharp, or has little loss, is the plasmon at 15.75 eV.", "Up to 8 eV, the mean ε₂ of the transitions between bands has a local peak of 23 at 2.3 eV. It is already over 1 at 0.3 eV, the lowest energy that is looked at, so no onset is given. A clear window, in which it stays under 1 just above the plasmon, is looked for only where the plasmon lies under 5 eV.", "The absorption of a small sphere of it in water has no strong, clear peak between 0.5 and 5 eV, but rises to 55 μm² per μm³ by 5 eV. The sphere's plasmon needs ε₁ near −3.5 and a small ε₂.", "From 4.53 eV to 4.73 eV, ε₁ is negative for one polarisation and positive for another. But to count as hyperbolic it has to be larger in size than ε₂ in both, and no such range is 0.05 eV wide. Within that stretch it comes nearest at 4.60 eV, where ε is −0.85 + 10i across c and 0.16 + 9.9i along c."]}, "run_times": {"this_property": ["r²SCAN single point with independent-particle optics (6 atoms, 490 k-points, 48 empty bands, k·p interpolation between the k-points): 19 min on 4 vCPUs (AMD EPYC)."]}}